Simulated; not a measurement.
{"subject": "Segregation of B to the coincidence interface of W(001) with TiN(001)", "series": ["Guests at the coincidence interface of W(001) with TiN(001), in which the guest changes", "B at the interfaces of W (bcc), in which the other material or the faces that meet changes"], "method": "Plane-wave PAW r²SCAN, at a cutoff of 510 eV, with no spin–orbit coupling, zero-point energy or entropy. The periodic cell has 143 sites and one guest for every 0.80 nm² of the interface, 9.0 Å from its images. Its size is fixed, and its second interface, whose atoms are held, is 14.6 Å away across the W. The learned potential PET-MAD proposed forms at the interface from 78 starts. r²SCAN relaxed 6 of those forms, mostly the likeliest to be lowest. The perfect crystal, in a cell of 128 sites, was searched likewise. The starts had the guest both on sites and in holes, and an atom that it replaces goes to the perfect crystal. The interface has more symmetry than the whole cell, so some of the forms that were relaxed may be near copies. Only the lowest of any that match is listed. A guest beside a vacancy wasn't tried, and a large one may lie lower there. Nor was it tried on the sites of the TiN or inside that, where it may lie lower. Relaxations ran to 0.015 eV/Å, looser than the program's default, on 5 k-points with a Gaussian smearing of 0.25 eV. Each energy is a single point on 30 k-points, at a smearing of 0.15 eV, with a search for lower electronic states, extrapolated to no smearing. In those the program solves a few k-points and interpolates to the rest, which isn't its default, and the search's trials take a coarser mesh. The other cells' meshes are about as dense. The other methods are such single points on r²SCAN's lowest structures, scaled to their own volume of W: PBEsol (480 eV, lengths × 0.9952) and RPBE (480 eV, lengths × 1.0091). Neighbours are an element's atoms up to 1.25 times as far as its nearest. A segregation energy is a form's energy less that of the guest's lowest form in the perfect crystal, so a negative one means that the interface binds it. Whether the guest would dissolve or precipitate isn't tested.", "known_errors": "In our tests on 6 cases at interfaces, twice the area moved the lowest segregation energy by 0.04 eV on average (8% of the mean size, and at most 0.11 eV), and the change in the work of separation by 0.07 eV on average (8% of the mean size, and at most 0.18 eV). Harder searches on other potentials found a form over 0.05 eV lower, in the bulk or at the interface, in none of 20 random cases, and on the faces in 4 of 20. None of those tests had a compound wire or SiO2. ", "lab_check": "Too few measurements could be compared to pass or fail our segregation energies at interfaces. Against the only one, a loosely measured enthalpy at Al's interface with Al₂O₃, r²SCAN bound the guest too weakly, by 57% of the measured size.", "clean_interface": {"method": "r²SCAN", "surface_cells_of_wire_and_partner": [8, 9], "angle_between_their_shortest_lattice_vectors_deg": 45.0, "wire_strain_percent": 0, "partner_principal_strains_percent": [-0.2, -0.2], "wire_thickness_A": 14.6, "partner_thickness_A": 8.7, "wire_atoms_in_a_full_layer": 8, "wire_atoms_added_at_the_interface": -1, "wires_outer_layers": [{"atoms": 7, "spacing_from_the_partners_first_layer_A": 2.14}], "pairs_across_the_interface": {"W-N": {"shortest_A": 2.17, "within_2.8_A": {"pairs_per_nm2": 8.7, "mean_A": 2.23}}, "W-Ti": {"shortest_A": 2.57, "within_3.86_A": {"pairs_per_nm2": 39.8, "mean_A": 3.21}}}, "work_of_separation_J_m2": 2.54, "parted_face": "The faces keep the interface's own arrangement or number of atoms, so they aren't both perfect.", "work_of_adhesion_against_a_perfect_face_J_m2": 2.47, "work_of_parting_one_layer_within_the_wire_J_m2": 5.62, "found_by": "learned potentials' searches over translations and the number of the wire's atoms, with the lowest forms relaxed in r²SCAN. The orientation and termination were chosen, and the interface was kept sharp."}, "in_the_perfect_crystal": [{"form": "interstitial", "r²SCAN": {"nearest_site_of_the_clean_cell_A": 1.58, "guest_to_neighbours_A": {"W": [1.97, 1.97, 2.21, 2.21, 2.21, 2.21]}, "guest_Voronoi_volume_A3": 9.6, "largest_move_of_the_host_A": 0.38, "guest_Bader_charge_e": -1.27}}, {"form": "in place of W", "r²SCAN": {"site_without_the_guest": {"neighbours": "14 W at a mean 2.92 Å", "Voronoi_volume_A3": 15.9}, "guest_off_that_site_A": 0.76, "guest_to_neighbours_A": {"W": [2.35, 2.36, 2.36, 2.36, 2.44]}, "guest_Voronoi_volume_A3": 14.9, "largest_move_of_the_host_A": 0.03, "guest_Bader_charge_e": -0.77, "above_the_lowest_eV": 0.6}}], "at_the_interface": [{"form": "interstitial, 0.2 Å from the plane", "r²SCAN": {"nearest_site_of_the_clean_cell_A": 1.44, "guest_to_neighbours_A": {"N": [1.47]}, "guest_Voronoi_volume_A3": 9.8, "largest_move_of_the_host_A": 0.19, "guest_Bader_charge_e": -0.05, "segregation_energy_eV": -4.18}}, {"form": "interstitial, 0.2 Å from the plane", "r²SCAN": {"nearest_site_of_the_clean_cell_A": 1.38, "guest_to_neighbours_A": {"N": [1.48]}, "guest_Voronoi_volume_A3": 9.8, "largest_move_of_the_host_A": 0.53, "guest_Bader_charge_e": -0.07, "segregation_energy_eV": -3.86}}, {"form": "interstitial, 1.9 Å from the plane", "r²SCAN": {"nearest_site_of_the_clean_cell_A": 2.33, "guest_to_neighbours_A": {"W": [2.33, 2.33, 2.36, 2.36, 2.38, 2.9], "Ti": [2.8]}, "guest_Voronoi_volume_A3": 14.1, "largest_move_of_the_host_A": 0.05, "guest_Bader_charge_e": -1.1, "segregation_energy_eV": -3.44}}, {"form": "in place of W, 1.9 Å from the plane", "r²SCAN": {"site_without_the_guest": {"neighbours": "1 N at a mean 2.17 Å, 7 W at a mean 2.87 Å and 3 Ti at a mean 2.94 Å", "Voronoi_volume_A3": 16.2}, "guest_off_that_site_A": 0.9, "guest_to_neighbours_A": {"W": [2.29, 2.29, 2.34, 2.34, 2.34], "Ti": [2.33]}, "guest_Voronoi_volume_A3": 13.0, "largest_move_of_the_host_A": 0.8, "guest_Bader_charge_e": -1.24, "segregation_energy_eV": -3.24}}], "lowest_form": {"segregation_energy_eV": {"r²SCAN": -4.18, "PBEsol": -4.18, "RPBE": -3.8}, "agreement": "The methods agree on the sign. In r²SCAN, PBEsol and RPBE the interface binds the guest. They span 0.38 eV, or 9% of the largest."}, "cohesion": {"method": "The cell is parted between its two materials by 13 Å of vacuum, with a dipole correction, and relaxed. The change in the work of separation is the guest's energy on the faces less that in its lowest form at the interface (Rice and Wang's measure), so a positive one strengthens it and a negative one embrittles it. This is ideal brittle parting, with no plasticity, and it matters only as far as the guest gathers there. r²SCAN relaxed 5 of the potential's forms on the faces. The two materials stay joined at the cell's second interface.", "lab_check": "This sort missed its lab check, of the sign of a guest's effect on adhesion. With the guest in the lowest form that counted on either face, r²SCAN (in some cases r²SCAN+rVV10) had the right sign in 12 of 13 cases where it lowers a measured adhesion, and in 6 of 11 where it raises one (3 of 11 before we found values on oxides' faces unsound, and stopped counting them). With the guest kept on the wire's face those were 9 of 13 and 9 of 11. Most of the measurements are loose, and a bare face can be far more reactive than a real one.", "with_the_guest_on_the_face_of_the_wire": {"form": "added, 0.7 Å beyond the outermost plane of the face of W", "r²SCAN": {"guest_to_neighbours_A": {"W": [2.21, 2.22, 2.26, 2.26, 2.32]}, "largest_move_of_the_host_A": 0.32, "guest_Bader_charge_e": -1.05, "change_in_work_function_eV": 0.05, "segregation_energy_eV": -4.18}, "change_in_work_of_separation_eV_per_guest": {"r²SCAN": 0.0, "PBEsol": 0.21, "RPBE": 0.03}, "at_this_coverage": {"r²SCAN": {"J_m2": 0.0, "percent_of_the_clean_work": 0.0}}, "agreement": "In PBEsol it raises the work of separation of the interface. In r²SCAN and RPBE the value is within 0.05 eV of zero. They span 0.21 eV, or 100% of the largest."}, "with_the_guest_on_the_face_of_the_other_material": {"form": "added, 1.2 Å beyond the outermost plane of the face of TiN", "r²SCAN": {"guest_to_neighbours_A": {"N": [1.38]}, "largest_move_of_the_host_A": 0.18, "guest_Bader_charge_e": 0.35, "change_in_work_function_eV": 1.04, "segregation_energy_eV": -0.73}, "change_in_work_of_separation_eV_per_guest": {"r²SCAN": 3.46, "PBEsol": 3.72, "RPBE": 3.4}, "at_this_coverage": {"r²SCAN": {"J_m2": 0.69, "percent_of_the_clean_work": 27.2}}, "agreement": "The methods agree on the sign. In r²SCAN, PBEsol and RPBE it raises the work of this parting, which isn't the easiest. They span 0.32 eV, or 9% of the largest."}}, "structure": {"about": "The lowest form at the interface, relaxed in r²SCAN, in Å, from the guest outwards. The interface is normal to z.", "cell": [[6.338, 6.338, 0.0], [-6.338, 6.338, 0.0], [-0.325, -0.159, 23.253]], "atoms": "B 0.00 0.00 0.00; N -0.12 0.18 1.46; W -1.57 1.56 -0.87; W 0.08 -0.14 -2.40; W 1.64 1.54 -0.87; W -1.55 -1.69 -0.85; Ti -0.11 -2.00 1.42; W 1.63 -1.67 -0.82; Ti 2.08 0.18 1.38; Ti -2.40 0.20 1.25; Ti -0.16 2.46 1.23; N 1.95 -1.88 1.31; N -2.24 -1.85 1.20; N 1.89 2.31 1.16; Ti -0.18 0.27 3.38; N -2.23 2.29 1.27; W 0.14 3.03 -2.41; W -3.09 -0.19 -2.37; N -0.17 -1.87 3.48; N 1.95 0.27 3.44; W 3.27 -0.19 -2.35; W 0.10 -3.35 -2.32; N -2.29 0.25 3.40; N -0.16 2.38 3.36; N -0.17 -3.97 1.39; N 4.10 0.33 1.26; Ti 1.93 -1.85 3.46; W -1.49 1.42 -3.96; Ti -2.28 -1.84 3.39; Ti 1.92 2.37 3.32; W 1.70 1.41 -3.98; N -4.44 0.31 1.14; W -1.48 -1.77 -3.98; Ti 2.02 -3.91 1.40; N -0.24 4.50 1.10; Ti 3.98 -1.92 1.40; W 1.69 -1.77 -3.97; Ti -2.23 2.32 3.38; Ti -2.39 -3.88 1.27; W -1.18 4.59 -0.89; Ti -4.41 -1.85 1.10; W -4.68 1.20 -0.88; W -3.10 3.04 -2.36; W 3.27 3.02 -2.35; W 4.83 1.28 -0.86; Ti -0.20 -4.02 3.40; Ti 4.10 0.29 3.39; W 0.11 -0.19 -5.53; Ti -4.41 0.26 3.34; N -0.17 0.26 5.54; Ti -0.18 4.50 3.31; N 1.95 -3.98 3.44; N 4.06 -1.86 3.41; N -2.30 -3.95 3.41; N -4.40 -1.85 3.26; Ti 1.92 0.31 5.55; Ti -0.18 -1.86 5.61; Ti -2.26 0.29 5.56; Ti -0.16 2.35 5.55; N 1.94 -1.85 5.54; N -2.29 -1.84 5.50; W -1.47 4.57 -3.99; Ti -0.15 -6.11 1.27; W -4.64 1.41 -3.98; W 1.71 4.57 -3.97; N 1.95 2.39 5.49; W 0.11 2.98 -5.56; W -3.05 -0.19 -5.55; W 4.86 1.41 -3.95; N -2.29 2.38 5.51; W 3.28 -0.19 -5.53; W 0.11 -3.35 -5.52; W 0.14 6.14 -2.43; N -0.17 -3.94 5.57; N 4.05 0.28 5.50; N -0.16 -6.09 3.37; W -3.06 2.98 -5.55; N -4.39 0.27 5.48; N -0.17 4.49 5.46; Ti 4.07 -1.86 5.49; Ti 1.91 -3.97 5.56; W 3.29 2.98 -5.55; Ti -2.26 -3.95 5.57; Ti -4.41 -1.85 5.47; W -1.47 1.39 -7.13; W 1.70 1.39 -7.14; W -1.47 -1.78 -7.13; W 1.70 -1.78 -7.12; Ti -0.18 0.21 7.71; N -0.18 2.44 7.45; N 1.91 0.35 7.68; N -2.26 0.35 7.68; Ti 2.01 -1.76 7.58; Ti -2.37 -1.76 7.55; N -0.18 -1.86 7.94; Ti -0.17 -6.02 5.53; Ti 2.01 2.44 7.63; W 0.11 6.15 -5.57; Ti -2.35 2.43 7.62; Ti 4.01 0.23 7.59; W -1.47 4.55 -7.14; W -4.63 1.39 -7.13; W 1.70 4.55 -7.13; Ti -0.18 -3.91 7.72; W 0.12 -0.20 -8.70; W 4.87 1.38 -7.12; Ti -4.36 0.23 7.59; Ti -0.17 4.52 7.55; N 4.08 -1.83 7.68; N 1.90 -4.01 7.70; N -2.25 -4.00 7.71; N -4.43 -1.83 7.65; W 0.12 2.96 -8.74; W -3.05 -0.21 -8.72; W 3.29 -0.21 -8.71; W 0.12 -3.38 -8.68; N -0.18 -6.10 7.49; W -3.04 2.96 -8.72; W 3.28 2.96 -8.72; W 1.42 1.05 9.81; W -1.80 1.04 9.82; W 1.16 -2.04 9.95; W -1.55 -2.06 9.94; W -1.46 1.38 -10.29; W 1.71 1.37 -10.29; W -1.47 -1.80 -10.27; W 1.72 -1.80 -10.26; W 0.12 6.12 -8.73; W 1.45 4.36 9.81; W -1.82 4.36 9.81; W 4.60 1.37 9.86; W -4.97 1.37 9.84; W -1.45 4.54 -10.30; W -4.62 1.35 -10.28; W 1.70 4.53 -10.30; W -0.20 -0.36 11.42; W 4.87 1.35 -10.28; W -0.19 2.77 11.30; W 2.99 -0.40 11.34; W -3.38 -0.40 11.33; W -0.19 -3.59 11.49; W 2.96 2.78 11.34; W -3.35 2.78 11.35; W -0.19 5.95 11.31"}, "run_times": ["relaxations with the learned potential PET-MAD, which propose the guest's sites, 4 runs (128 to 143 atoms): 77 to 406 s each on 16 vCPUs (AMD EPYC).", "r²SCAN relaxation, 14 runs (128 to 144 atoms): 126 to 1,318 s each on 8 vCPUs (AMD EPYC, Intel Xeon).", "r²SCAN single point, with a search for lower electronic states, in the DFT code, 4 runs (128 to 143 atoms): 486 to 756 s each on 16 vCPUs (AMD EPYC, Intel Xeon).", "PBEsol stresses of the perfect crystal, for its lattice, in the DFT code (1 atoms): 4 s on 16 vCPUs (AMD EPYC).", "PBEsol single point, with a search for lower electronic states, in the DFT code, 2 runs (128 to 129 atoms): 142 to 165 s each on 16 vCPUs (AMD EPYC, Intel Xeon).", "RPBE stresses of the perfect crystal, for its lattice, in the DFT code (1 atoms): 5 s on 16 vCPUs (AMD EPYC).", "RPBE single point, with a search for lower electronic states, in the DFT code (129 atoms): 710 s on 16 vCPUs (Intel Xeon).", "RPBE single point, with a search for lower electronic states, in the DFT code, 6 runs (128 to 144 atoms): 15 to 46 s each on one H100.", "r²SCAN single point, with a search for lower electronic states, in the DFT code, 9 runs (143 to 144 atoms): 53 to 87 s each on one H100.", "PBEsol single point, with a search for lower electronic states, in the DFT code, 5 runs (143 to 144 atoms): 30 to 63 s each on one H100.", "r²SCAN relaxation, 8 runs (142 to 144 atoms): 21 to 23 s each on one H100."]}